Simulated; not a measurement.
{"formula": "Cr2RhB2", "space_group": "Immm", "property": "Bader charges", "method": {"name": "r²SCAN, with Bader's analysis of the density", "program": "our DFT code", "known_error": "In our tests on over 100 crystals, our DFT code's and VASP's mean charges of an element differed by 0.01 e in the median, and by about 0.3 e at most, in perchlorates, where our DFT code's match a calculation with all the electrons."}, "notes": ["A Bader charge is not an oxidation state: in a salt it's usually smaller, and in an alloy it also counts how the atoms share the space.", "Our own script averages the atoms' charges, and gives any maximum of the density on a bond between two like atoms of a non-metal or metalloid to those atoms.", "Electrons between the atoms, as in an electride, count as an atom's unless the density has a maximum there.", "The remaining notes are on the crystal's structure and ground state.", "r²SCAN puts the magnetic metals Cr, Fe and Co too low in energy beside many of their compounds, so one that has been made can seem unstable, most of all where that element is among its competing phases.", "r²SCAN can give a metal moments that are too large, or that the real one lacks, and can choose the wrong order."], "structure": {"cell": {"a": 2.873, "b": 4.837, "c": 7.488}, "sites": [["Cr", "4i", 0, 0, 0.3046], ["Rh", "2b", 0, 0.5, 0.5], ["B", "4g", 0, 0.3277, 0]], "relaxed_in": "r²SCAN", "starting_structure": "a guess, made by putting other elements into a known structure and scaling its cell"}, "values": {"mean_charges_e": {"Cr": 0.91, "Rh": -0.71, "B": -0.56}, "mean_basin_volumes_Å3": {"Cr": 10.1, "Rh": 15.5, "B": 8.2}}, "ground_state": {"method": "r²SCAN", "program": "our DFT code", "energy_above_hull_meV_per_atom": 111, "magnetic_order": "antiferromagnetic"}, "run_times": {"this_property": ["Our DFT code, r²SCAN single point with Bader charges (5 atoms, 1,728 k-points, spin-polarised): 52 s on 4 vCPUs (AMD EPYC)."]}}